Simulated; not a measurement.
{"fragment": "COH", "formula": "CHO", "face": "IrAl(110)", "about": "Part of a network of reactions for the thermal atomic layer deposition of IrAl on itself. The slab was cut from the crystal at rev-vdW-DF2's lattice (a = 3.006 Å), and is 6.5 Å thick, with its lowest 50% of atoms held and Al and Ir outermost. In rev-vdW-DF2 it had the lowest surface energy, by only 1 to 3%, of 8 endings of 5 low-index faces that aren't polar, each in its smallest cell, at chemical potentials midway between those of the film's equilibria with its two neighbouring solids. In rev-vdW-DF2's tests of this slab with Cl, CO and an adatom, a finer k-mesh than the energies' moved an energy of adsorption by up to 0.04 eV (2.2%), a wider cell (where the site was the same) by 0.02 eV (1.0%), and more held layers by 0.08 eV (4.1%), where the percentages are of those energies' mean size.", "method": "Plane-wave PAW DFT. rev-vdW-DF2 made the structures and vibrations, from starts that learned potentials proposed, and r²SCAN+rVV10, optB88-vdW and RPBE are single points on those structures. optB88-vdW is close kin to rev-vdW-DF2, so their agreement shows little, and RPBE has no dispersion, so it binds large fragments too weakly. A star marks what is adsorbed. Each fragment is alone in its cell on a clean face, where a film that grows is crowded and rough. Energies are electronic, with no zero-point energy unless they say so. The slab is Al32Ir32, with its lowest 32 atoms held, in a cell of 1.02 nm² by 22.5 Å, with a dipole correction. Its k-mesh is 2×2 shifted for structures and 3×3 for energies, which are extrapolated from a Gaussian smearing of 0.2 eV. Each energy had a search for lower electronic states. rev-vdW-DF2's also tested for a magnet, and the other methods have spin only where it found one. Free molecules and solids were relaxed in rev-vdW-DF2 too, in cells and meshes of their own, and each method has one cutoff for them and the slab. Atoms count as bonded within 1.22 times the sum of their covalent radii plus 0.1 Å, and hollows of different stacking aren't told apart. Wavenumbers are with the slab held still, so by the reduced mass the stretch of a bond to one of its atoms is too low, by up to about half where that atom is much the lighter.", "search": "The learned potential PET-MAD relaxed 40 starts, which were made by docking it at random sites. It then tried 16 changes to the lowest. Another learned potential relaxed 96 more starts. DFT relaxed 2 of the proposed structures.", "known_errors": ["Against 9 binding energies of H, O and small molecules on Ru, Rh and Ir, derived from measurements, the mean absolute error was 0.33 eV (29% of the mean size) in rev-vdW-DF2, 0.49 (43%) in r²SCAN+rVV10, 0.33 (29%) in optB88-vdW and 0.29 (25%) in RPBE. In rev-vdW-DF2, all of them were too strong. RPBE's error is mostly that of NH₃ and two alkanes, which it binds too weakly or not at all. In rev-vdW-DF2, 7 differences between them of over 0.2 eV (0.61 on average) were 25% off, and 100% had the right sign. So rev-vdW-DF2 missed our pass mark (0.2 eV and 25%, with differences under 50% off and 85% right in sign). Trends between faces are barely tested. No measured case had a halogen, a precursor or a large ligand, or was on Mo or a compound.", "A random 75 early fragments were searched again, about three times as hard and from another seed. In rev-vdW-DF2 that found a state over 0.1 eV lower (3% of a mean formation energy) in 6 of them, by at most 0.8 eV. The larger ones among them had had about 50 to 65 starts on PET-MAD, where later ones have 112."], "first_starts_that_became_something_else_on_PET-MAD": {"CO* + H*": 13}, "formation_energy_eV": {"reaction": "CH4(g) + H2O(g) → COH* + 2.5 H2(g)", "rev-vdW-DF2": 1.43, "r²SCAN+rVV10": 1.51, "optB88-vdW": 1.52, "RPBE": 1.93, "range": "0.50 eV, 31% of their mean size (0.09 eV without RPBE)", "signs": "agree"}, "in_rev-vdW-DF2": {"bonded": "C to 2 Ir", "bonds_to_the_slab_Å": {"C1–Ir(s)": [1.97, 1.98]}, "own_bonds_Å": {"C1–O2": 1.32, "O2–H3": 0.98}, "bader_charge_e": -0.29, "bader_charges_e": {"C1": 0.22, "O2": -1.09, "H3": 0.58}, "work_function_eV": {"clean": 5.22, "with_it": 4.77}, "d_band_centre_of_the_bonded_atoms_when_clean_eV": -1.69, "largest_move_of_a_slab_atom_Å": 0.18, "wavenumbers_cm-1": "71 193 316 423 512 522 1168 1308 3511", "poses_and_their_eV_above_it_on_the_structures_mesh": [["C to 2 Ir", 0.0], ["C to 1 Ir", 0.87]], "structure_Å": "C1 0.00 0.00 1.29; O2 0.02 0.02 2.61; H3 -0.52 -0.74 2.95; Ir(s) 0.80 1.14 -0.10; Ir(s) -0.82 -1.15 -0.09"}, "run_times": ["a search for a fragment's poses with the learned potential PET-MAD (67 atoms): 147 s on 16 vCPUs (AMD EPYC).", "relaxations with a learned potential, and not DFT (67 atoms): 14 s on one shared H100.", "rev-vdW-DF2 relaxation of a slab, 3 runs (64 to 67 atoms): 18 to 45 s each on 16 vCPUs (AMD EPYC).", "rev-vdW-DF2 single point on a slab, with a search for lower electronic states, 3 runs (64 to 67 atoms): 18 to 184 s each on 16 vCPUs (AMD EPYC).", "r²SCAN+rVV10 single point on a slab, with a search for lower electronic states, 2 runs (64 to 67 atoms): 67 to 87 s each on 16 vCPUs (AMD EPYC).", "optB88-vdW single point on a slab, with a search for lower electronic states, 2 runs (64 to 67 atoms): 24 to 128 s each on 16 vCPUs (AMD EPYC, Intel Xeon).", "RPBE single point on a slab, with a search for lower electronic states, 2 runs (64 to 67 atoms): 18 to 23 s each on 16 vCPUs (AMD EPYC).", "rev-vdW-DF2 force constants of an adsorbate by finite differences in the DFT code (67 atoms): 465 s on 16 vCPUs (Intel Xeon)."]}